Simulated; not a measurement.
{"formula": "CoThI", "space_group": "P-3m1", "property": "orbital make-up of the electronic states", "method": {"name": "r²SCAN+rVV10, with Löwdin's projections of the states", "program": "our DFT code", "known_error": "In our tests on 61 crystals, our DFT code and VASP agreed within 0.05 eV on a centre and 1 point on a share nine times in ten, but another choice of orbitals often changes a share by 10 to 60% of itself, and typically moves a centre by 0.1 eV, or by 0.3 for an early metal's d and 0.7 for a metal's p."}, "notes": ["Our DFT code projects the states on free atoms' orbitals, made orthogonal by Löwdin's method, and our own script averages over energy, so counts and shares are approximate.", "A shell's centre is the mean energy of the middle 80% of its filled states, over all its element's atoms, and its marks are the means around their 10% and 90% points. Its count includes its share of the bonds, so a formally empty shell has one too.", "Energies are from the Fermi level, and states are counted down to −12 eV, or −17 for Th 6d and I 5p. A shell may have gaps between its marks, so its centre is a mean and needn't be a level. Weight in a distant band can pull a mark far out, and the centre too.", "Densities of states are of both spins, and are converged to about 5%, except beside narrow peaks and in dips. Those at the Fermi level are averaged over about 0.1 eV, so beside a steep edge they take in its tail.", "The rest of the states lies in shells that aren't named, such as most elements' outer s, or in no orbital, as between the atoms. Most metals' empty p shells aren't projected on, so their neighbours' counts and shares take in part of that weight.", "The d shell of Th is wide enough to take in part of the neighbours' states, so its weight in the filled states and at the Fermi level can be too high.", "The f shell of Th is empty in the free atom, so its count is mixed in from other states, and its weight in the filled states and at the Fermi level depends much on the projection.", "These states are calculated without spin–orbit coupling, which would split I 5p, Th 5f and Th 6d.", "The remaining notes are on the crystal's structure and ground state.", "Without a U, r²SCAN+rVV10 can turn an insulating oxide or halide with moments into a metal.", "r²SCAN+rVV10 can give a metal moments that are too large, or that the real one lacks, and can choose the wrong order.", "r²SCAN puts the magnetic metals Cr, Fe and Co too low in energy beside many of their compounds, so this crystal's energy above the hull may be too high."], "caution": "The crystal's structure or ground state is in some doubt; see the notes after the results.", "structure": {"cell": {"a": 3.994, "c": 11.929}, "sites": [["Co", "2d", "1/3", "2/3", 0.0023], ["Th", "2c", 0, 0, 0.1568], ["I", "2d", "1/3", "2/3", 0.355]], "relaxed_in": "r²SCAN+rVV10", "starting_structure": "a calculated one from the Alexandria database"}, "values": {"filled_shells": {"Co 3d": {"electrons_per_atom": 7.8, "centre_eV": -2.11, "lower_mark_eV": -3.4, "upper_mark_eV": -0.8}, "Th 6d": {"electrons_per_atom": 2.8, "centre_eV": -2.77, "lower_mark_eV": -5.6, "upper_mark_eV": -0.5}, "Th 5f": {"electrons_per_atom": 0.5, "centre_eV": -2.13, "lower_mark_eV": -3.8, "upper_mark_eV": -0.5}, "I 5p": {"electrons_per_atom": 5.2, "centre_eV": -3.78, "lower_mark_eV": -5.1, "upper_mark_eV": -2.3}}, "states_at_the_fermi_level_per_eV_per_atom": 0.24, "mean_states_per_eV_per_atom_in_ranges_from_the_fermi_level": {"−1.5 to 0 eV": 0.78, "−0.3 to 0 eV": 0.33, "0 to 0.3 eV": 0.69, "0 to 1.5 eV": 0.92}, "shares_at_the_fermi_level_percent": {"Th 6d": 43, "Co 3d": 22, "Th 5f": 13, "I 5p": 6, "the rest": 16}, "states_at_the_fermi_level_per_eV_per_atom_of_its_element": {"Co 3d": 0.16, "Th 6d": 0.31, "Th 5f": 0.096, "I 5p": 0.041}}, "ground_state": {"method": "r²SCAN+rVV10", "program": "our DFT code", "energy_above_hull_meV_per_atom": 9, "magnetic_order": "antiferromagnetic"}, "notes_on_the_results": {"notes": ["Within 1.5 eV of the Fermi level the density of states, per eV and atom and averaged over about 0.1 eV, is highest (1.29) at +0.90 eV. It stays above half of that from +0.12 to +1.38 eV. Within 1.5 eV of the Fermi level it is lowest (0.21) at −0.05 eV.", "The remaining notes are on the crystal's structure and ground state.", "In its magnetic order, a distortion strains the crystal by up to 1.1% and shifts atoms by up to 0.09 Å, which is averaged out in the structure that is given."]}, "run_times": {"this_property": ["Our DFT code, r²SCAN+rVV10 single point with density of states (12 atoms, 486 k-points, 2,890-point k-mesh for the density of states, spin-polarised): 9.6 min on 16 vCPUs (Intel Xeon)."]}}